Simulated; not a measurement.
{"formula": "SrSb6S8I4", "space_group": "P-1", "property": "electric field gradients and quadrupole couplings", "method": {"name": "r²SCAN+rVV10", "program": "dft", "known_error": "In our tests on 74 crystals, 83 quadrupole couplings of various elements lay typically 10% from the measured ones, and within 25% four times in five, though small ones can be far off."}, "notes": ["The gradients are for atoms at rest. Vzz is the tensor's principal value of largest size. A coupling is the size of eQVzz/h, for the isotope's tabulated quadrupole moment Q (Stone, IAEA, INDC(NDS)-0833, 2021). A site's number counts its element's sites in the structure's order.", "Spin–orbit coupling is left out, which can move the gradients at and beside Sb and I. In our tests it moved some heavy elements' by next to nothing, and Bi's in Bi₂Se₃ by over half.", "The remaining notes are on the crystal's structure and ground state.", "The gap in r²SCAN+rVV10 is typically 20 to 30% too narrow, by our tests.", "With spin–orbit coupling a gap in r²SCAN+rVV10 is usually too narrow, so it needn't be nearer the real one than the gap without."], "structure": {"cell": {"a": 7.194, "b": 9.148, "c": 9.273, "alpha": 90.13, "beta": 108.41, "gamma": 94.76}, "sites": [["Sr", "1a", 0, 0, 0], ["Sb", "2i", 0.1973, 0.3115, 0.7403], ["Sb", "2i", 0.2525, 0.9153, 0.4469], ["Sb", "2i", 0.2588, 0.6295, 0.1606], ["S", "2i", 0.0877, 0.327, 0.9761], ["S", "2i", 0.0943, 0.0426, 0.7074], ["S", "2i", 0.1324, 0.6365, 0.4205], ["S", "2i", 0.3669, 0.8976, 0.2181], ["I", "2i", 0.3065, 0.2587, 0.4059], ["I", "2i", 0.3569, 0.6929, 0.8808]], "relaxed_in": "r²SCAN+rVV10", "starting_structure": "a guess, made by putting other elements into another crystal's structure, and relaxing or resizing it with learned potentials"}, "values": {"sites": {"Sr": {"Vzz_1e21_V_per_m2": -6.94, "asymmetry": 0.15, "isotope": "87Sr", "quadrupole_coupling_size_MHz": 51.2, "highest_NQR_line_MHz": 8.51}, "Sb1": {"Vzz_1e21_V_per_m2": -25.3, "asymmetry": 0.2, "isotope": "121Sb", "quadrupole_coupling_size_MHz": 332, "highest_NQR_line_MHz": 98.8}, "Sb2": {"Vzz_1e21_V_per_m2": -19.0, "asymmetry": 0.29, "isotope": "121Sb", "quadrupole_coupling_size_MHz": 249, "highest_NQR_line_MHz": 73.5}, "Sb3": {"Vzz_1e21_V_per_m2": -21.1, "asymmetry": 0.34, "isotope": "121Sb", "quadrupole_coupling_size_MHz": 278, "highest_NQR_line_MHz": 81.5}, "S1": {"Vzz_1e21_V_per_m2": -12.3, "asymmetry": 0.57, "isotope": "33S", "quadrupole_coupling_size_MHz": 20.6, "highest_NQR_line_MHz": 10.8}, "S2": {"Vzz_1e21_V_per_m2": -12.3, "asymmetry": 0.43, "isotope": "33S", "quadrupole_coupling_size_MHz": 20.6, "highest_NQR_line_MHz": 10.6}, "S3": {"Vzz_1e21_V_per_m2": 7.99, "asymmetry": 0.77, "isotope": "33S", "quadrupole_coupling_size_MHz": 13.4, "highest_NQR_line_MHz": 7.35}, "S4": {"Vzz_1e21_V_per_m2": -13.1, "asymmetry": 0.34, "isotope": "33S", "quadrupole_coupling_size_MHz": 22.0, "highest_NQR_line_MHz": 11.2}, "I1": {"Vzz_1e21_V_per_m2": 18.6, "asymmetry": 0.46, "Vzz_axis": "towards a neighbouring Sb", "isotope": "127I", "quadrupole_coupling_size_MHz": 309, "highest_NQR_line_MHz": 89.3}, "I2": {"Vzz_1e21_V_per_m2": 43.8, "asymmetry": 0.19, "Vzz_axis": "towards a neighbouring Sb", "isotope": "127I", "quadrupole_coupling_size_MHz": 729, "highest_NQR_line_MHz": 217}}}, "ground_state": {"method": "r²SCAN+rVV10", "program": "dft", "energy_above_hull_meV_per_atom": 4, "magnetic_order": "none"}, "notes_on_the_results": {"notes": ["By Löwdin's projections, I1's p orbital along the axis of Vzz holds 1.69 electrons, and the two across it 1.83 each on average; I2's p orbital along the axis of Vzz holds 1.54 electrons, and the two across it 1.88 each on average. These counts move charge from anions to cations, so they compare only between sites with like neighbours, and to about 0.03 electron. In our tests such counts followed large changes of a gradient, but not always those of about 10%."]}, "run_times": {"this_property": ["r²SCAN+rVV10 single point with electric field gradients (19 atoms, 72 k-points): 32 s on 16 vCPUs (Intel Xeon).", "r²SCAN+rVV10 single point (19 atoms, 72 k-points): 47 s on 16 vCPUs (Intel Xeon).", "Together these used 21 vCPU-minutes."]}}